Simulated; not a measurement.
{"formula": "AuGe(PO4)2", "space_group": "C2/m", "property": "refractive index and optical absorption", "method": {"name": "r²SCAN by independent particles, moved to HSE06's gap, without excitons, local fields, phonons or spin–orbit coupling", "program": "dft", "known_error": "We have no test on magnets, and in our tests on 54 other crystals with direct gaps over 1.2 eV, it missed the refractive index measured below the gap by 3% on average."}, "notes": ["The onsets share the error of HSE06's gap. We have no test on such magnets, and in our tests on 44 magnetic insulators of 3d metals HSE06 missed the measured gap by 0.7 eV on average.", "The remaining notes are on the crystal's structure and ground state.", "r²SCAN can choose the wrong magnetic order, or give one to a crystal that really has none."], "caution": "Some of these results are doubtful; see the notes after them.", "structure": {"cell": {"a": 7.953, "b": 5.13, "c": 7.109, "beta": 95.68}, "sites": [["Au", "2a", 0, 0, 0], ["Ge", "2c", 0, 0, 0.5], ["P", "4i", 0.3362, 0, 0.2901], ["O", "4i", 0.2218, 0, 0.4493], ["O", "4i", 0.2486, 0, 0.0906], ["O", "8j", 0.0478, 0.2553, 0.6898]], "relaxed_in": "r²SCAN", "starting_structure": "a calculated one from the Alexandria database"}, "values": {"refractive_index_at_long_wavelengths": 1.87, "electronic_permittivity": 3.48, "refractive_index_at_589_nm": 2.15, "refractive_index_at_589_nm_by_polarisation": {"at 4° from a": 1.93, "along b": 2.19, "nearly perpendicular to the ab plane": 2.32}, "birefringence_at_long_wavelengths": 0.124, "birefringence_at_589_nm": 0.387, "abbe_number": null, "onset_of_direct_absorption_at_1_per_μm_eV": 2.24, "onset_above_band_gap_eV": 0.15, "onset_of_direct_absorption_at_10_per_μm_eV": 2.27, "direct_absorption_at_589_nm_per_μm": 0, "efficiency_of_an_ideal_solar_cell_0.5_μm_thick_by_direct_absorption_percent": 13.9}, "ground_state": {"method": "r²SCAN", "program": "dft", "energy_above_hull_meV_per_atom": 82, "magnetic_order": "antiferromagnetic"}, "notes_on_the_results": {"notes": ["Every transition is moved up by 1.33 eV, which makes the least direct gap 2.24 eV, as in HSE06. The band gap in HSE06 is 2.09 eV, and without phonons nothing is absorbed between the two.", "The transition across r²SCAN's least direct gap is weak: its Kane energy 2|p|²/m is 0.03 eV, as a mean over polarisations. No transition at that point up to 3.0 eV higher has a mean Kane energy of 1 eV. But absorption is strong just above that gap, so the transition across the least direct gap doesn't describe the edge.", "The polarisations' onsets lie close together: their spread, from where one reaches 1 per μm to where all do, is 0.04 eV.", "Up to 9 eV, the mean ε₂, smoothed by 0.1 eV, has peaks of 2.7 at 2.3 eV, 1.7 at 3.9 eV, 1.1 at 4.8 eV and 0.73 at 6.1 eV.", "The mean index doesn't rise from 656 nm to 486, where it is 2.01 and 1.58, so it has no Abbe number.", "Sunlight (AM1.5G) offers 12.7 mA/cm² above the band gap of 2.09 eV, of which a film 500 nm thick on a mirror, with no reflection at its front, absorbs 8.5 by direct transitions. With only the radiative loss of a perfect absorber with that gap, a film's efficiency would be 13.9%. That is as uncertain as the absorption near the edge.", "The shift exceeds the gap that it corrects, so the strength of the absorption near the edge is uncertain. Where that absorption is strong, the index is uncertain too, even at long wavelengths. In a magnet one shift for all transitions is crude, and those within an ion's own shell, which colour many such crystals, are missing. Local fields, which are strong in a molecule or a molecular ion, would lower the index most along its bonds, and can halve the birefringence. If p, d or f levels of Au form a band edge, spin–orbit coupling mixes them, which can brighten a weak or forbidden transition, though not one that parity forbids.", "The remaining notes are on the crystal's structure and ground state.", "Without a U, the gap in r²SCAN of a compound with moments on an open d shell can be several times too narrow."]}, "run_times": {"this_property": ["HSE06 single point with band energies (24 atoms, 32 k-points, bands at 2 k-points, spin-polarised): 51 s on 16 vCPUs (AMD EPYC).", "r²SCAN single point with independent-particle optics (24 atoms, 144 k-points, 157 bands, k·p interpolation between the k-points, spin-polarised): 80 s on 16 vCPUs (AMD EPYC).", "r²SCAN single point with independent-particle optics (24 atoms, 144 k-points, 1 k-point for the optics, 31 empty bands, spin-polarised): 37 s on 16 vCPUs (AMD EPYC).", "Together these used 45 vCPU-minutes."]}}